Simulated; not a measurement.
{"formula": "K2Na2LiReO6", "space_group": "C2/m", "property": "relaxed structure and formation energy", "method": {"name": "r²SCAN", "program": "dft", "known_error": "On oxides and halides in our tests, it missed measured formation enthalpies by 0.07 eV per atom and volumes by 1% on average. Its competing phases and elements may have used any of our builds. Put on one zero, their energies agreed within 0.13 meV per atom in nine of ten, but about one magnetic run in fifty ended in another state."}, "notes": ["A learned potential took the relaxation's first steps, and DFT finished it. No distortion of lower symmetry was looked for, except any that an order of spins or orbitals brings, so the crystal may be unstable against one.", "The values with spin–orbit coupling rest on a further run, with no atom moved. All the others leave it out.", "The hull is built from a list of measured and predicted phases of these elements, in the same method. Most of those were relaxed by a learned potential and then loosely by DFT, which in a few left the potential's cell as it was.", "In our tests the cohesive energies of 22 transition metals missed by 0.4 eV per atom on average, and a compound carries its elements' errors in proportion.", "A label such as O1 counts that element's sites, in the structure's order.", "Our list of phases has no other structure of this formula, so none was compared.", "The gap in r²SCAN is typically 20 to 30% too narrow, by our tests."], "values": {"formation_energy_eV_per_atom": -1.884, "energy_above_hull_meV_per_atom": 59, "cohesive_energy_eV_per_atom": 4.39, "band_gap_eV": 2.54, "gap_is_direct": true, "least_direct_gap_eV": 2.54, "density_g_per_cm3": 4.32, "volume_Å3_per_atom": 13.24, "magnetic_order": "none", "formation_energy_with_spin_orbit_eV_per_atom": -1.879, "band_gap_with_spin_orbit_eV": 2.48, "least_direct_gap_with_spin_orbit_eV": 2.48, "dimensions_of_bonding": 3, "is_polar": false, "nearest_neighbours_Å": {"Re–O": 1.86, "Li–O": 2.16, "Na–O": 2.31, "K–O": 2.54}, "neighbours": {"K": "6 O (2 at 2.54, 2 at 2.62 and 2 at 2.71 Å)", "Na": "6 O (2 at 2.31 and 4 at 2.47 Å)", "Li": "4 O at 2.16 Å [LiO₄ square, angles 76 to 104°]", "Re": "6 O (2 at 1.86 and 4 at 1.90 Å) [ReO₆ octahedron]", "O1": "1 Re at 1.86 Å, 2 Na at 2.31 Å and 2 K at 2.54 Å", "O2": "1 Re at 1.90 Å, 1 Li at 2.16 Å, 2 Na at 2.47 Å and 2 K at 2.62 and 2.71 Å"}, "shortest_distances_of_other_pairs_Å": {"Li–Re": 3.07, "K–Na": 3.07, "K–K": 3.23, "Na–Na": 3.3, "Na–Re": 3.32, "K–Li": 3.32, "Na–Li": 3.55, "K–Re": 3.58}, "lowest_mixture_of_other_formulas": [{"formula": "Na5ReO6", "space_group": "C2/m", "share_of_atoms": 0.4, "formation_energy_eV_per_atom": -1.912, "structure_is_from": "the Materials Project"}, {"formula": "K3ReO5", "space_group": "P3_121", "share_of_atoms": 0.375, "formation_energy_eV_per_atom": -1.99, "structure_is_by_analogy": true}, {"formula": "Li2O", "space_group": "Fm-3m", "share_of_atoms": 0.125, "formation_energy_eV_per_atom": -1.982, "structure_is_from": "the Materials Project"}, {"formula": "K5ReO6", "space_group": "C2/m", "share_of_atoms": 0.1, "formation_energy_eV_per_atom": -1.845, "structure_is_by_analogy": true}], "energy_above_that_mixture_meV_per_atom": 59}, "structure": {"cell": {"a": 5.68, "b": 10.198, "c": 6.22, "beta": 118.12}, "sites": [["K", "4g", 0, 0.3254, 0], ["Na", "4h", 0, 0.168, 0.5], ["Li", "2a", 0, 0, 0], ["Re", "2d", 0, 0.5, 0.5], ["O", "4i", 0.3058, 0, 0.6712], ["O", "8j", 0.2339, 0.3702, 0.7145]], "relaxed_in": "r²SCAN", "before_relaxation": {"source": "a calculated one from the Open Quantum Materials Database", "space_group": "C2/m", "cell": {"a": 5.668, "b": 10.241, "c": 6.129, "beta": 117.05}, "sites": [["K", "4g", 0, 0.3237, 0], ["Na", "4h", 0, 0.1679, 0.5], ["Li", "2a", 0, 0, 0], ["Re", "2d", 0, 0.5, 0.5], ["O", "4i", 0.3005, 0, 0.6774], ["O", "8j", 0.2339, 0.3695, 0.7164]]}}, "notes_on_the_results": {"notes": ["Through its 6 O, Na shares edges with 3 Na and 3 Re, and corners with 4 Li. Through its 4 O, Li shares edges with 2 Re, and corners with 8 Na. Through its 6 O, Re shares edges with 6 Na and 2 Li. That count leaves out K.", "The formation energy is relative to bcc K, bcc Na, bcc Li, hcp Re and O₂ molecules.", "No moments survive from a start with parallel spins.", "The band gap is direct, at the zone-boundary point k = (0.5, 0.5, −0.5). The valence bands are as high at a point near k = (0.46, 0.11, −0.47), to within 0.01 eV. Here k is in the reciprocal axes of the conventional cell."]}, "run_times": {"relaxation_and_ground_state": ["The learned potential PET-MAD, first guess at the structure, which DFT may not use (12 atoms): 15 s on 4 vCPUs (AMD EPYC).", "r²SCAN single point, 3 runs (12 atoms): from 8 s (48 k-points) to 18 s (240 k-points) on 4 vCPUs (Intel Xeon), summing to 40 s.", "r²SCAN relaxation (12 atoms, 4×4×4 k-mesh, 5 steps): 11 s on 4 vCPUs (Intel Xeon).", "r²SCAN single point with band energies (12 atoms, 4×4×4 k-mesh, bands at 131 k-points): 6 s on 16 vCPUs (Intel Xeon).", "r²SCAN single point with band energies (12 atoms, 4×4×4 k-mesh, bands at 22 k-points): 10 s on 4 vCPUs (Intel Xeon).", "r²SCAN+SOC single point with band energies (12 atoms, 48 k-points, bands at 9 k-points): 8 s on 16 vCPUs (Intel Xeon).", "Together these used 8.8 vCPU-minutes."]}}